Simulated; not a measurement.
{"formula": "MgCdZn2Te4", "space_group": "I-42m", "property": "point defect", "of": {"defect": "Li on Zn's site"}, "method": {"name": "HSE06 supercell at one k-point, with the atoms held where r²SCAN+rVV10 left them after a search in PBEsol, and corrected for its size", "program": "VASP 6.6.1, with our DFT code for the band gap and the permittivities, and pydefect 0.10.1 for the correction"}, "notes": ["Charges from +3 to −1 were calculated, in a supercell of 48 atoms whose images lie 11.7 Å apart. There, at one mean-value k-point, away from Γ, VASP relaxed 14 defect structures with PBEsol, and then, with r²SCAN+rVV10, the best at each charge that the defect held. A relaxation stops, often at its first step in the second functional, once it is predicted to gain under 4 meV more in the first or 8 meV in the second, and that gain is counted. One that runs out of steps may have up to 50 meV left. The size correction (after Kumagai and Oba) uses a static permittivity of 9.5 to 9.6 by axis.", "Only the nearest neighbours are listed, so longer bonds may be left out.", "A shallow level's depth isn't the hybrid's own, since the model takes its mass and permittivity from the study in r²SCAN.", "The remaining notes are on the crystal's structure and ground state.", "The gap in r²SCAN+rVV10 is typically 20 to 30% too narrow, by our tests.", "With spin–orbit coupling a gap in r²SCAN+rVV10 is usually too narrow, so it needn't be nearer the real one than the gap without."], "values": {"host_band_gap_eV": 2.24, "stable_charges": [0, -1], "transition_levels": [{"charges": "0/-1", "above_valence_band_eV": 0.07, "below_conduction_band_eV": 2.17, "kind": "shallow acceptor"}]}, "structure": {"cell": {"a": 6.249, "c": 12.684}, "sites": [["Mg", "2a", 0, 0, 0], ["Cd", "2b", 0, 0, 0.5], ["Zn", "4d", 0, 0.5, 0.25], ["Te", "8i", 0.2469, 0.2469, 0.134]], "relaxed_in": "r²SCAN+rVV10", "starting_structure": "a calculated one from the Alexandria database"}, "ground_state": {"method": "r²SCAN+rVV10", "program": "our DFT code", "energy_above_hull_meV_per_atom": 17, "magnetic_order": "none"}, "notes_on_the_results": {"notes": ["VASP then ran HSE06 on four of the defect's structures and on the perfect cell, with the atoms held. Those are the states that were stable in r²SCAN or might become so, and the hybrid hasn't tested any other charge. The valence-band top is the perfect cell's highest level, moved by r²SCAN's step from its k-point to the true top, and the gap of 2.2 eV is HSE06's by our DFT code. These values leave out spin–orbit coupling, which narrows the ground state's gap by 0.27 eV.", "As the Fermi level rises through the gap, the defect's charge goes from 0 to −1. (0/−1) is shallow: no deeper state of its hole was found, and a hydrogen-like model with a calculated band mass of 0.5 free-electron masses binds it by roughly 0.074 eV. No positive state was found to be stable in the gap (though the crossing (+1/−1) lies only 0.05 eV inside the valence band).", "Counting from the valence-band top, the study from r²SCAN+rVV10's energies, in the same gap, has (0/−1) shallow, about 0.074 eV from the valence-band top by a hydrogen-like model.", "At a charge of −1, it has 4 Te at 2.70 Å, where Zn had 4 Te at 2.65 Å."], "on_the_method": {"known_error": "Only two deep acceptors' levels were checked, which were 0.06 and 0.13 eV deeper than measured."}}, "run_times": {"this_property": ["Our DFT code, r²SCAN single point, 2 runs (8 atoms): 4 s (36 k-points) and 11 s (147 k-points) on 4 vCPUs.", "Our DFT code, r²SCAN single point with band energies, 2 runs (8 atoms, 36 k-points): 6 s (bands at 17 k-points) and 15 s (bands at 39 k-points) on 4 vCPUs (AMD EPYC).", "Our DFT code, HSE06 single point with band energies (8 atoms, 75 k-points, bands at 3 k-points): 95 s on 16 vCPUs (AMD EPYC).", "Our DFT code, r²SCAN single point with band energies (8 atoms, 75 k-points, bands at 4 k-points): 10 s on 4 vCPUs (AMD EPYC).", "Our DFT code, r²SCAN DFPT Γ-point phonons, permittivity and Born charges with their ground state (8 atoms, 75 k-points, 6×6×6 k-mesh for the density and further k-points of its own for the field's response): 44 s on 16 vCPUs (AMD EPYC).", "pydefect, finite-size charge corrections, 22 runs: 2 to 3 s each on 4 vCPUs (AMD EPYC), summing to 52 s.", "Its runs, timed or not, include those on the perfect crystal, and the semilocal search for the defect's structures."]}}